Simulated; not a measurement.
{"formula": "La3Pt2In3", "space_group": "P-62m", "property": "orbital make-up of the electronic states", "method": {"name": "r²SCAN, with Löwdin's projections of the states", "program": "our DFT code", "known_error": "In our tests on 61 crystals, our DFT code and VASP agreed within 0.05 eV on a centre and 1 point on a share nine times in ten, but another choice of orbitals often changes a share by 10 to 60% of itself, and typically moves a centre by 0.1 eV, or by 0.3 for an early metal's d and 0.7 for a metal's p."}, "notes": ["Our DFT code projects the states on free atoms' orbitals, made orthogonal by Löwdin's method, and our own script averages over energy, so counts and shares are approximate.", "A shell's centre is the mean energy of the middle 80% of its filled states, over all its element's atoms, and its marks are the means around their 10% and 90% points. Its count includes its share of the bonds, so a formally empty shell has one too.", "Energies are from the Fermi level, and states are counted down to −12 eV, or −17 for La 5d, In 5s and In 5p. A shell may have gaps between its marks, so its centre is a mean and needn't be a level. Weight in a distant band can pull a mark far out, and the centre too.", "Densities of states are of both spins, and are converged to about 5%, except beside narrow peaks and in dips. Those at the Fermi level are averaged over about 0.1 eV, so beside a steep edge they take in its tail.", "The rest of the states lies in shells that aren't named, such as most elements' outer s, or in no orbital, as between the atoms. Most metals' empty p shells aren't projected on, so their neighbours' counts and shares take in part of that weight.", "The d shell of La is wide enough to take in part of the neighbours' states, so its weight in the filled states and at the Fermi level can be too high.", "The f shell of La is empty in the free atom, so its count is mixed in from other states, and its weight in the filled states and at the Fermi level depends much on the projection.", "These states are calculated without spin–orbit coupling, which would split In 5p and Pt 5d."], "values": {"filled_shells": {"La 5d": {"electrons_per_atom": 2.1, "centre_eV": -2.48, "lower_mark_eV": -5.3, "upper_mark_eV": -0.3}, "La 4f": {"electrons_per_atom": 0.2, "centre_eV": -1.87, "lower_mark_eV": -3.8, "upper_mark_eV": -0.2}, "Pt 5d": {"electrons_per_atom": 8.9, "centre_eV": -3.24, "lower_mark_eV": -3.9, "upper_mark_eV": -2.3}, "In 5s": {"electrons_per_atom": 1.2, "centre_eV": -5.27, "lower_mark_eV": -7.1, "upper_mark_eV": -2.0}, "In 5p": {"electrons_per_atom": 2.0, "centre_eV": -1.97, "lower_mark_eV": -5.3, "upper_mark_eV": -0.3}}, "states_at_the_fermi_level_per_eV_per_atom": 0.65, "mean_states_per_eV_per_atom_in_ranges_from_the_fermi_level": {"−1.5 to 0 eV": 0.61, "−0.3 to 0 eV": 0.74, "0 to 0.3 eV": 0.51, "0 to 1.5 eV": 0.62}, "shares_at_the_fermi_level_percent": {"La 5d": 42, "In 5p": 35, "La 4f": 6, "Pt 5d": 6, "In 5s": 2, "the rest": 9}, "states_at_the_fermi_level_per_eV_per_atom_of_its_element": {"La 5d": 0.73, "La 4f": 0.11, "Pt 5d": 0.15, "In 5s": 0.04, "In 5p": 0.61}}, "structure": {"cell": {"a": 7.902, "c": 3.916}, "sites": [["La", "3f", 0.4192, 0, 0], ["Pt", "2d", "1/3", "2/3", 0.5], ["In", "3g", 0.7727, 0, 0.5]], "relaxed_in": "r²SCAN", "starting_structure": "a calculated one from the Alexandria database"}, "ground_state": {"method": "r²SCAN", "program": "our DFT code", "energy_above_hull_meV_per_atom": 42, "magnetic_order": "none"}, "notes_on_the_results": {"notes": ["Within 1.5 eV of the Fermi level the density of states, per eV and atom and averaged over about 0.1 eV, is highest (0.91) at the upper end of that range. Within 1.5 eV of the Fermi level it is lowest (0.16) at the lower end of that range."]}, "run_times": {"this_property": ["Our DFT code, r²SCAN single point with density of states (8 atoms, 225 k-points, 1,700-point k-mesh for the density of states): 77 s on 4 vCPUs (AMD EPYC)."]}}